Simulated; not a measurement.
{"formula": "Ba6Te2Se3S", "space_group": "C2/m", "property": "surface energy and band edges", "of": {"face": "(1 1 -2)", "termination": "Ba6Te2Se3S, with Ba6Te2Se3S at 3.36 Å beneath it as cut"}, "method": {"name": "r²SCAN+rVV10 on a slab, with HSE06 for the band edges that are marked so", "program": "dft", "known_error": "In our tests on ten faces, ionisation energies were on average 0.4 eV off in HSE06 and 0.8 in r²SCAN, and up to 1.1 and 1.7 too low (MgO), and seven faces' affinities 0.3 and 0.4 eV off on average, and up to 0.9 and 1.2; the surface energy is untested."}, "notes": ["The cut breaks 4.4 Ba–Se (3.27 to 3.41 Å), 3.0 Ba–Te (3.42 to 3.44 Å) and 1.5 Ba–S (3.31 Å) bonds per nm², for the two new faces together.", "The slab is bare and stoichiometric. A learned potential (PET-OMat) chose its cut and starting positions, from which r²SCAN+rVV10 relaxed it, with its middle held. A reconstruction may have been missed.", "The remaining notes are on the crystal's structure and ground state.", "The gap in r²SCAN+rVV10 is typically 20 to 30% too narrow, by our tests.", "With spin–orbit coupling a gap in r²SCAN+rVV10 is usually too narrow, so it needn't be nearer the real one than the gap without."], "structure": {"cell": {"a": 20.69, "b": 4.741, "c": 9.51, "beta": 103.29}, "sites": [["Ba", "4i", 0.1621, 0, 0.0928], ["Ba", "4i", 0.1635, 0, 0.5714], ["Ba", "4i", 0.4968, 0, 0.7406], ["Te", "4i", 0.3336, 0, 0.1673], ["Se", "2a", 0, 0, 0], ["Se", "4i", 0.3327, 0, 0.6639], ["S", "2c", 0, 0, 0.5]], "relaxed_in": "r²SCAN+rVV10", "starting_structure": "a calculated one from the Alexandria database", "slab": {"atoms": 72, "thickness_A": 20.1, "surface_cell": {"a": 10.61, "b": 13.43, "gamma": 71.6}}}, "values": {"surface_energy_J_per_m2": 0.4, "ionisation_energy_eV": 4.48, "electron_affinity_eV": 2.47, "ionisation_energy_hse06_eV": 4.71, "electron_affinity_hse06_eV": 2.25, "gap_at_face_eV": 2.01, "tensile_surface_stress_averaged_over_directions_N_per_m": 0.6, "outer_atoms_move_out_from_slab_middle_A": {"Ba": {"least": -0.24, "greatest": 0.02}, "Se": {"least": -0.19, "greatest": -0.02}, "Te": 0.17, "S": -0.25}}, "ground_state": {"method": "r²SCAN+rVV10", "program": "dft", "energy_above_hull_meV_per_atom": 27, "magnetic_order": "none"}, "notes_on_the_results": {"notes": ["The values leave out spin–orbit coupling, which takes the crystal's gap from 2.01 to 1.82 eV, and can move both band edges."]}, "run_times": {"this_property": ["The learned potential PET-OMat, first guess at the structure, which DFT may not use (12 atoms): 15 s on 4 vCPUs (AMD EPYC).", "The learned potential PET-OMat, screening and relaxations of candidate slabs, 3 runs (at most 128 atoms): from 36 s (1 face) to 5.0 min (17 faces) on 16 vCPUs (AMD EPYC), summing to 6.5 min.", "r²SCAN+rVV10 relaxation in a fixed cell, 6 runs (cell with vacuum): from 16 s (24 atoms, 8 k-points, 4 steps) to 2.1 min (96 atoms, 4 k-points, 5 steps) on 16 vCPUs, summing to 6.3 min.", "r²SCAN+rVV10 single point, 8 runs (cell with vacuum): from 12 s (48 atoms, 2 k-points) to 66 s (96 atoms, 4 k-points) on 16 vCPUs (AMD EPYC), summing to 4.0 min.", "r²SCAN+rVV10 single point, 4 runs: from 18 s (12 atoms, 32 k-points) to 47 s (12 atoms, 44 k-points) on 4 vCPUs (Intel Xeon), summing to 2.0 min.", "r²SCAN+rVV10 single point with band energies, 3 runs (cell with vacuum): from 90 s (36 atoms, 15 k-points, bands at 18 k-points) to 7.5 min (96 atoms, 4 k-points, bands at 14 k-points) on 16 vCPUs (Intel Xeon), summing to 12 min.", "r²SCAN+rVV10 single point with band energies, 2 runs (12 atoms, bands at 1 k-point): 20 s (25 k-points) and 24 s (30 k-points) on 4 vCPUs (Intel Xeon).", "HSE06 single point with band energies (12 atoms, 30 k-points, bands at 2 k-points): 25 s on 16 vCPUs (AMD EPYC).", "HSE06 single point, 3 runs (cell with vacuum): from 35 s (24 atoms, 6 k-points) to 71 s (60 atoms, 1 k-point) on 16 vCPUs (AMD EPYC), summing to 2.7 min.", "Together these used 8.6 vCPU-hours.", "These runs were for 3 cuts of its faces together."]}}